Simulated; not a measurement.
{"formula": "La6Sn2NF", "space_group": "Fm-3m", "property": "plasma frequency and Fermi velocity", "method": {"name": "r²SCAN+rVV10", "program": "The DFT code and BoltzTraP2 26.3.1", "known_error": "In our tests on 28 metals, its plasma frequencies missed the measured ones by 13% in the median and were mostly too high, most of all in the magnets Fe and FeSn, at 1.7 and 2.6 times the measured."}, "notes": ["BoltzTraP2 interpolated the bands from 195 irreducible k-points. The sums over the Fermi surface are at 300 K, without spin–orbit coupling. The plasma frequency is Drude's, unscreened. All electrons are taken to have one mean free path λ, which isn't calculated. Correlations that make electrons heavier are left out."], "structure": {"cell": {"a": 10.153}, "sites": [["La", "24e", 0.244, 0, 0], ["Sn", "8c", 0.25, 0.25, 0.25], ["N", "4a", 0, 0, 0], ["F", "4b", 0.5, 0.5, 0.5]], "relaxed_in": "r²SCAN+rVV10", "starting_structure": "a calculated one from the Alexandria database"}, "values": {"plasma_frequency_eV": 4.21, "rms_fermi_velocity_1e5_m_per_s": 4.44, "resistivity_times_mean_free_path_1e-16_ohm_m2": 12.8}, "ground_state": {"method": "r²SCAN+rVV10", "program": "dft", "energy_above_hull_meV_per_atom": 43, "magnetic_order": "none"}, "notes_on_the_results": {"notes": ["On their own k-mesh, these sums have 0.90 states per eV and atom at the Fermi level."]}, "run_times": {"this_property": ["r²SCAN+rVV10 single point with band energies, 2 runs (10 atoms, 6×6×6 k-mesh): 17 s (bands at 20 k-points) and 21 s (bands at 35 k-points) on 4 vCPUs.", "r²SCAN+rVV10 single point with band energies, 5 runs (10 atoms, 6×6×6 k-mesh): from 12 s (bands at 84 k-points) to 19 s (bands at 320 k-points) on 16 vCPUs (AMD EPYC), summing to 81 s.", "BoltzTraP2, band interpolation and Boltzmann transport, 4 runs (10 atoms): from 3 s (7 bands, 20 irreducible k-points) to 4 s (8 bands, 195 irreducible k-points) on 4 vCPUs (AMD EPYC), summing to 13 s.", "Together these used 25 vCPU-minutes."]}}